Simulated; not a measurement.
{"material": "Ir(111) on Sc₂O₃(110) (bixbyite structure)", "family": "metal films on oxides and halides", "design": {"metal": "Ir(111)", "substrate": "Sc2O3(110)"}, "interface": "Ir(111) on Sc₂O₃(110) (bixbyite structure)", "metal_structure": "fcc", "model": "A clean film on a clean face, at 0 K. It is strained to a common cell with at least six of its atoms to a layer, and never to a smaller one or a multiple of that, even where the two lattices match, so it usually meets the face at many different sites. The work of adhesion is the work to part them, or twice the metal's surface energy if that is less. The contact angle follows from it by the Young–Dupré equation.", "method": "r²SCAN+rVV10 with PAW at 450 eV, in the DFT code. The learned potential PET-MAD searched for the face's reconstruction and the film's placing, and DFT relaxed the lowest that it found, with the ceramic's lower half held and the film's outer layers rigid. There is no dipole correction. Each material's crystal and surface energy, and an insulator's band edges, were calculated once beforehand, and aren't among this design's timed runs.", "check_against_measurements": {"summary": "The work of adhesion was compared with published wetting, mostly read at second hand (Harding 1970, Ogino 1973, Li 1992, Gladkikh 2015, and others). Nearly all is of liquid drops, whose works were divided by 0.78, the median ratio of the liquids' measured tensions to the calculated surface energies. On 46 pairs, changes were 0.73 J/m² off, against 0.84 for predicting none, but changes of substrate alone were no better than predicting none, and Fe, Co and Ni on silica came out about 1 J/m² too low. So the least change is supported only for a change of metal. A single contact angle, fitted to all pairs, does better, at 0.60. Pairs that reacted in the laboratory were left out, though some are allowed here, such as Ti on MgO. The angle was not scored, and the height and the barrier are unchecked. Three pairs that were found later, on Y₂O₃ and BaTiO₃, were missed by 0.4 to 0.6 J/m², and leave those figures nearly as they are. Only 16 of the listed crystals were compared, so the rest are unchecked, as are films of Sb, Bi and compounds.", "properties": {"work of adhesion": {"bar": "missed, with an error in a change of 0.73 J/m² where at most 0.45 was allowed, and 73% of signs right where 80% were needed", "least_change_taken_as_resolved": "0.8 J/m²"}}, "failed": {"a work of adhesion's change between two substrates": "an error in a change of 0.68 J/m², against a bar of 0.45 and 0.60 for predicting no change"}}, "known_limit": "The work to part is the strained film's, while the metal's surface energy is the unstrained one. The contact angle, the cap on the work of adhesion and any interface energy therefore mix the two, and may be biased where the strain changes the film's area by over 5%, as it does in this cell. The size of that bias wasn't calculated.", "work_of_adhesion_J_per_m2": 1.54, "work_to_part_J_per_m2": 1.54, "work_to_part_before_sides_relax_J_per_m2": 1.97, "work_to_part_by_PET_MAD_J_per_m2": 1.07, "given_back_as_sides_relax_J_per_m2": {"film": 0.14, "ceramic": 0.29}, "contact_angle_degrees": 118, "metal_surface_energy_J_per_m2": 2.91, "ceramic_surface_energy_mean_of_both_faces_J_per_m2": 1.65, "first_layer_above_highest_ceramic_atom_angstrom": 1.97, "first_layer_to_nearest_ceramic_atom": {"Ir–Sc": {"least_angstrom": 2.64, "mean_angstrom": 2.93, "film_atoms": 20, "film_atoms_near_the_least": 14, "near_means_within_angstrom": 0.35}, "Ir–O": {"least_angstrom": 2.04, "mean_angstrom": 2.7, "film_atoms": 20, "film_atoms_near_the_least": 9, "near_means_within_angstrom": 0.35}}, "in_the_top_angstrom_of_a_cell_of_the_bare_face": "6 O and 4 Sc", "area_angstrom2": 136.2, "film_principal_strains": [0.0448, 0.0237], "angle_as_laid_between_film_shortest_in_plane_bond_and_face_shortest_repeat_degrees": 25.2, "k_mesh": [3, 2, 1], "electron_barrier_with_HSE06_edges_eV": 2.74, "ceramic_HSE06_gap_on_its_mesh_eV": 5.7, "barrier_range_over_the_middle_atoms_eV": 0.43, "barrier_definition": "The bulk's HSE06 conduction edge, lined up on the electrostatic potential at the slab's middle atoms, less the slab's r²SCAN+rVV10 Fermi level. The range is the span of those atoms' line-ups. That span is between single sites of a thin, relaxed slab, and isn't the mean's error. In 173 test designs the innermost atoms alone moved the mean by at most about 0.25 eV.", "bulk_HSE06_and_r2SCAN_edges_seconds_on_16_CPUs": 738, "structure_relaxed_by_PET_MAD": {"cell_angstrom": [[5.666, 8.012, 0.0], [-11.331, 8.012, 0.0], [0.0, 0.0, 32.195]], "elements": ["Sc", "Sc", "O", "O", "O", "O", "O", "O", "Sc", "Sc", "Sc", "Sc", "O", "O", "O", "O", "O", "O", "Sc", "Sc", "O", "O", "Sc", "Sc", "O", "O", "O", "O", "Sc", "Sc", "Sc", "Sc", "O", "O", "O", "O", "Sc", "Sc", "O", "O", "Sc", "Sc", "O", "O", "O", "O", "O", "O", "Sc", "Sc", "Sc", "Sc", "O", "O", "O", "O", "O", "O", "Sc", "Sc", "O", "O", "Sc", "Sc", "O", "O", "O", "O", "Sc", "Sc", "Sc", "Sc", "O", "O", "O", "O", "Sc", "Sc", "O", "O", "Sc", "Sc", "O", "O", "O", "O", "O", "O", "Sc", "Sc", "Sc", "Sc", "O", "O", "O", "O", "O", "O", "Sc", "Sc", "O", "O", "Sc", "Sc", "O", "O", "O", "O", "Sc", "Sc", "Sc", "Sc", "O", "O", "O", "O", "Sc", "Sc", "O", "O", "Sc", "Sc", "O", "O", "O", "O", "O", "O", "Sc", "Sc", "Sc", "Sc", "O", "O", "O", "O", "O", "O", "Sc", "Sc", "O", "O", "Sc", "Sc", "O", "O", "O", "O", "Sc", "Sc", "Sc", "Sc", "O", "O", "O", "O", "Sc", "Sc", "O", "O", "Ir", "Ir", "Ir", "Ir", "Ir", "Ir", "Ir", "Ir", "Ir", "Ir", "Ir", "Ir", "Ir", "Ir", "Ir", "Ir", "Ir", "Ir", "Ir", "Ir", "Ir", "Ir", "Ir", "Ir", "Ir", "Ir", "Ir", "Ir", "Ir", "Ir", "Ir", "Ir", "Ir", "Ir", "Ir", "Ir", "Ir", "Ir", "Ir", "Ir", "Ir", "Ir", "Ir", "Ir", "Ir", "Ir", "Ir", "Ir", "Ir", "Ir", "Ir", "Ir", "Ir", "Ir", "Ir", "Ir", "Ir", "Ir", "Ir", "Ir", "Ir", "Ir", "Ir", "Ir", "Ir", "Ir", "Ir", "Ir", "Ir", "Ir", "Ir", "Ir", "Ir", "Ir", "Ir", "Ir", "Ir", "Ir", "Ir", "Ir"], "positions_angstrom": [[1.056, 5.086, 5.617], [-1.777, 13.098, 5.617], [-5.975, 9.213, 5.5], [2.523, 9.213, 5.5], [-6.553, 14.744, 5.508], [-3.72, 6.732, 5.508], [0.433, 7.026, 5.58], [-8.065, 7.026, 5.58], [-7.3, 10.674, 5.794], [1.199, 10.674, 5.794], [-1.653, 6.725, 5.796], [-4.486, 14.737, 5.796], [-10.475, 8.684, 5.874], [-1.977, 8.684, 5.874], [-0.839, 4.728, 5.83], [-3.671, 12.741, 5.83], [2.112, 3.327, 5.669], [-0.72, 11.339, 5.669], [-4.054, 8.734, 5.96], [4.444, 8.734, 5.96], [-6.486, 11.991, 7.0], [-3.653, 3.979, 7.0], [1.596, 7.855, 7.01], [-6.903, 7.855, 7.01], [2.138, 5.746, 7.156], [-6.36, 5.746, 7.156], [-0.69, 2.316, 7.304], [-3.523, 10.328, 7.304], [-7.094, 13.99, 7.326], [-4.261, 5.977, 7.326], [1.361, 2.012, 7.245], [-1.472, 10.024, 7.245], [-7.857, 9.677, 7.42], [0.641, 9.677, 7.42], [-2.196, 6.198, 7.683], [-5.028, 14.211, 7.683], [-4.458, 12.124, 7.621], [-1.625, 4.112, 7.621], [3.655, 7.965, 7.674], [-4.843, 7.965, 7.674], [-7.31, 11.16, 8.888], [1.189, 11.16, 8.888], [-10.514, 8.743, 8.933], [-2.015, 8.743, 8.933], [0.821, 7.304, 8.915], [-7.677, 7.304, 8.915], [1.894, 3.238, 8.996], [-0.939, 11.25, 8.996], [1.614, 5.288, 9.134], [-6.884, 5.288, 9.134], [-4.035, 9.291, 9.107], [-1.202, 1.279, 9.107], [-0.41, 4.862, 9.195], [-3.242, 12.874, 9.195], [-7.555, 13.186, 9.267], [-4.722, 5.174, 9.267], [-5.269, 11.015, 9.269], [-2.437, 3.002, 9.269], [-1.206, 6.878, 9.362], [-9.705, 6.878, 9.362], [-4.995, 8.108, 10.507], [3.503, 8.108, 10.507], [-9.721, 9.876, 10.559], [-1.223, 9.876, 10.559], [-7.57, 10.054, 10.587], [0.928, 10.054, 10.587], [-5.253, 13.876, 10.77], [-2.42, 5.863, 10.77], [-7.082, 8.01, 10.808], [1.416, 8.01, 10.808], [-1.422, 4.009, 10.836], [-4.255, 12.021, 10.836], [-0.412, 2.149, 10.91], [-3.245, 10.161, 10.91], [1.897, 5.97, 11.083], [-6.601, 5.97, 11.083], [4.046, 6.153, 11.085], [-4.452, 6.153, 11.085], [-0.669, 7.912, 11.157], [-9.168, 7.912, 11.157], [-4.448, 9.152, 12.323], [-1.628, 1.15, 12.316], [-0.428, 5.003, 12.434], [-3.234, 12.999, 12.42], [1.893, 2.831, 12.391], [-0.935, 10.818, 12.438], [-5.252, 11.143, 12.483], [-2.43, 3.144, 12.487], [-1.619, 6.729, 12.588], [-4.455, 14.729, 12.554], [-7.286, 10.739, 12.558], [1.205, 10.728, 12.592], [-7.576, 12.794, 12.664], [-4.737, 4.773, 12.698], [-6.476, 8.726, 12.713], [1.998, 8.74, 12.744], [4.842, 7.295, 12.728], [-3.656, 7.269, 12.764], [1.609, 4.872, 12.832], [-6.878, 4.87, 12.856], [-9.296, 8.005, 13.95], [-0.81, 7.996, 14.036], [-1.217, 3.855, 14.063], [-4.046, 11.869, 14.053], [-3.511, 9.775, 14.075], [-0.695, 1.783, 14.056], [2.145, 6.346, 14.262], [-6.318, 6.318, 14.292], [-9.922, 10.008, 14.244], [-1.425, 10.012, 14.301], [4.236, 6.019, 14.287], [-4.254, 5.999, 14.343], [-5.021, 13.68, 14.34], [-2.165, 5.676, 14.44], [-7.826, 10.25, 14.522], [0.67, 10.253, 14.624], [-7.291, 8.149, 14.5], [1.199, 8.161, 14.556], [0.83, 4.002, 14.637], [-2.018, 12.021, 14.688], [-1.648, 7.115, 15.879], [-4.483, 15.138, 15.753], [-7.67, 12.775, 15.911], [-4.86, 4.738, 16.064], [-4.841, 11.283, 15.875], [-2.022, 3.262, 15.908], [4.707, 7.251, 15.921], [-3.78, 7.223, 16.011], [-4.09, 9.275, 16.067], [-1.214, 1.257, 16.057], [1.645, 5.286, 16.098], [-6.898, 5.299, 16.168], [-6.105, 8.878, 16.118], [2.383, 8.88, 16.218], [-10.416, 9.185, 16.107], [-1.918, 9.172, 16.194], [0.404, 6.997, 16.279], [-8.111, 7.018, 16.18], [-6.894, 10.896, 16.283], [1.617, 10.857, 16.42], [0.67, 4.11, 17.397], [-2.072, 12.054, 17.548], [-6.807, 13.864, 17.523], [-4.075, 5.861, 17.622], [-1.997, 6.058, 17.696], [-4.739, 13.986, 17.372], [-8.129, 9.922, 17.53], [0.42, 9.863, 17.894], [-1.351, 4.054, 17.707], [-4.212, 12.067, 17.69], [-7.236, 8.091, 17.643], [1.394, 7.971, 17.756], [2.531, 6.255, 17.932], [-6.123, 6.402, 17.944], [-3.806, 10.005, 18.033], [-0.801, 1.912, 18.021], [1.24, 2.237, 17.79], [-1.648, 10.148, 17.908], [-6.288, 11.948, 18.068], [-3.344, 3.81, 18.172], [1.208, 15.721, 20.227], [-1.605, 11.873, 20.175], [-4.129, 10.412, 20.106], [-1.042, 17.347, 20.238], [-1.296, 14.563, 20.054], [-3.838, 13.505, 20.205], [-6.447, 12.103, 20.121], [-3.286, 18.993, 20.254], [-3.649, 16.168, 20.182], [-6.134, 15.024, 20.214], [-8.748, 13.811, 20.055], [-5.545, 20.633, 20.195], [-6.001, 17.74, 20.088], [-8.45, 16.549, 20.23], [-11.022, 15.337, 20.24], [3.512, 14.226, 20.063], [-8.33, 19.409, 20.13], [0.572, 10.085, 20.092], [-1.893, 8.856, 20.268], [0.879, 13.018, 20.276], [2.79, 15.556, 22.362], [-0.09, 11.569, 22.326], [-2.602, 10.43, 22.331], [0.554, 17.257, 22.352], [0.24, 14.435, 22.368], [-2.31, 13.277, 22.338], [-4.834, 12.002, 22.276], [-1.693, 18.855, 22.365], [-2.016, 16.016, 22.323], [-4.583, 14.836, 22.386], [-7.107, 13.615, 22.283], [-3.939, 20.465, 22.324], [-4.321, 17.658, 22.318], [-6.813, 16.454, 22.363], [-9.369, 15.212, 22.346], [-6.28, 21.986, 22.356], [-6.6, 19.217, 22.278], [-9.13, 18.05, 22.321], [-0.298, 8.83, 22.365], [2.528, 12.832, 22.338], [-1.258, 7.492, 24.481], [1.575, 11.499, 24.481], [-0.974, 10.297, 24.481], [-3.524, 9.095, 24.481], [1.859, 14.303, 24.481], [-0.691, 13.101, 24.481], [-3.24, 11.899, 24.481], [-5.79, 10.697, 24.481], [-0.408, 15.905, 24.481], [-2.957, 14.704, 24.481], [-5.507, 13.502, 24.481], [-8.056, 12.3, 24.481], [-2.674, 17.508, 24.481], [-5.223, 16.306, 24.481], [-7.773, 15.104, 24.481], [-10.322, 13.902, 24.481], [-4.94, 19.11, 24.481], [-7.49, 17.908, 24.481], [-10.039, 16.707, 24.481], [-7.206, 20.713, 24.481], [1.198, 15.772, 26.695], [-1.635, 11.766, 26.695], [-4.185, 10.564, 26.695], [-1.069, 17.374, 26.695], [-1.352, 14.57, 26.695], [-3.902, 13.368, 26.695], [-6.451, 12.166, 26.695], [-3.335, 18.977, 26.695], [-3.618, 16.172, 26.695], [-6.168, 14.971, 26.695], [-8.717, 13.769, 26.695], [-5.601, 20.579, 26.695], [-5.884, 17.775, 26.695], [-8.434, 16.573, 26.695], [-10.983, 15.371, 26.695], [3.464, 14.169, 26.695], [-8.151, 19.377, 26.695], [0.631, 10.163, 26.695], [-1.918, 8.961, 26.695], [0.914, 12.968, 26.695]]}, "structure_relaxed_by_DFT": {"cell_angstrom": [[5.666, 8.012, 0.0], [-11.331, 8.012, 0.0], [0.0, 0.0, 32.195]], "elements": ["Sc", "Sc", "O", "O", "O", "O", "O", "O", "Sc", "Sc", "Sc", "Sc", "O", "O", "O", "O", "O", "O", "Sc", "Sc", "O", "O", "Sc", "Sc", "O", "O", "O", "O", "Sc", "Sc", "Sc", "Sc", "O", "O", "O", "O", "Sc", "Sc", "O", "O", "Sc", "Sc", "O", "O", "O", "O", "O", "O", "Sc", "Sc", "Sc", "Sc", "O", "O", "O", "O", "O", "O", "Sc", "Sc", "O", "O", "Sc", "Sc", "O", "O", "O", "O", "Sc", "Sc", "Sc", "Sc", "O", "O", "O", "O", "Sc", "Sc", "O", "O", "Sc", "Sc", "O", "O", "O", "O", "O", "O", "Sc", "Sc", "Sc", "Sc", "O", "O", "O", "O", "O", "O", "Sc", "Sc", "O", "O", "Sc", "Sc", "O", "O", "O", "O", "Sc", "Sc", "Sc", "Sc", "O", "O", "O", "O", "Sc", "Sc", "O", "O", "Sc", "Sc", "O", "O", "O", "O", "O", "O", "Sc", "Sc", "Sc", "Sc", "O", "O", "O", "O", "O", "O", "Sc", "Sc", "O", "O", "Sc", "Sc", "O", "O", "O", "O", "Sc", "Sc", "Sc", "Sc", "O", "O", "O", "O", "Sc", "Sc", "O", "O", "Ir", "Ir", "Ir", "Ir", "Ir", "Ir", "Ir", "Ir", "Ir", "Ir", "Ir", "Ir", "Ir", "Ir", "Ir", "Ir", "Ir", "Ir", "Ir", "Ir", "Ir", "Ir", "Ir", "Ir", "Ir", "Ir", "Ir", "Ir", "Ir", "Ir", "Ir", "Ir", "Ir", "Ir", "Ir", "Ir", "Ir", "Ir", "Ir", "Ir", "Ir", "Ir", "Ir", "Ir", "Ir", "Ir", "Ir", "Ir", "Ir", "Ir", "Ir", "Ir", "Ir", "Ir", "Ir", "Ir", "Ir", "Ir", "Ir", "Ir", "Ir", "Ir", "Ir", "Ir", "Ir", "Ir", "Ir", "Ir", "Ir", "Ir", "Ir", "Ir", "Ir", "Ir", "Ir", "Ir", "Ir", "Ir", "Ir", "Ir"], "positions_angstrom": [[1.056, 5.086, 5.617], [-1.777, 13.098, 5.617], [-5.975, 9.213, 5.5], [2.523, 9.213, 5.5], [-6.553, 14.744, 5.508], [-3.72, 6.732, 5.508], [0.433, 7.026, 5.58], [-8.065, 7.026, 5.58], [-7.3, 10.674, 5.794], [1.199, 10.674, 5.794], [-1.653, 6.725, 5.796], [-4.486, 14.737, 5.796], [-10.475, 8.684, 5.874], [-1.977, 8.684, 5.874], [-0.839, 4.728, 5.83], [-3.671, 12.741, 5.83], [2.112, 3.327, 5.669], [-0.72, 11.339, 5.669], [-4.054, 8.734, 5.96], [4.444, 8.734, 5.96], [-6.486, 11.991, 7.0], [-3.653, 3.979, 7.0], [1.596, 7.855, 7.01], [-6.903, 7.855, 7.01], [2.138, 5.746, 7.156], [-6.36, 5.746, 7.156], [-0.69, 2.316, 7.304], [-3.523, 10.328, 7.304], [-7.094, 13.99, 7.326], [-4.261, 5.977, 7.326], [1.361, 2.012, 7.245], [-1.472, 10.024, 7.245], [-7.857, 9.677, 7.42], [0.641, 9.677, 7.42], [-2.196, 6.198, 7.683], [-5.028, 14.211, 7.683], [-4.458, 12.124, 7.621], [-1.625, 4.112, 7.621], [3.655, 7.965, 7.674], [-4.843, 7.965, 7.674], [-7.31, 11.16, 8.888], [1.189, 11.16, 8.888], [-10.514, 8.743, 8.933], [-2.015, 8.743, 8.933], [0.821, 7.304, 8.915], [-7.677, 7.304, 8.915], [1.894, 3.238, 8.996], [-0.939, 11.25, 8.996], [1.614, 5.288, 9.134], [-6.884, 5.288, 9.134], [-4.035, 9.291, 9.107], [-1.202, 1.279, 9.107], [-0.41, 4.862, 9.195], [-3.242, 12.874, 9.195], [-7.555, 13.186, 9.267], [-4.722, 5.174, 9.267], [-5.269, 11.015, 9.269], [-2.437, 3.002, 9.269], [-1.206, 6.878, 9.362], [-9.705, 6.878, 9.362], [-4.995, 8.108, 10.507], [3.503, 8.108, 10.507], [-9.721, 9.876, 10.559], [-1.223, 9.876, 10.559], [-7.57, 10.054, 10.587], [0.928, 10.054, 10.587], [-5.253, 13.876, 10.77], [-2.42, 5.863, 10.77], [-7.082, 8.01, 10.808], [1.416, 8.01, 10.808], [-1.422, 4.009, 10.836], [-4.255, 12.021, 10.836], [-0.412, 2.149, 10.91], [-3.245, 10.161, 10.91], [1.897, 5.97, 11.083], [-6.601, 5.97, 11.083], [4.046, 6.153, 11.085], [-4.452, 6.153, 11.085], [-0.669, 7.912, 11.157], [-9.168, 7.912, 11.157], [-4.45, 9.152, 12.318], [-1.631, 1.15, 12.311], [-0.42, 5.003, 12.422], [-3.223, 12.999, 12.415], [1.89, 2.836, 12.381], [-0.942, 10.828, 12.433], [-5.253, 11.149, 12.478], [-2.434, 3.147, 12.48], [-1.621, 6.724, 12.584], [-4.455, 14.729, 12.551], [-7.284, 10.741, 12.55], [1.206, 10.726, 12.589], [-7.569, 12.794, 12.656], [-4.735, 4.772, 12.691], [-6.472, 8.723, 12.706], [2.0, 8.738, 12.735], [4.845, 7.299, 12.722], [-3.657, 7.271, 12.761], [1.615, 4.874, 12.831], [-6.872, 4.874, 12.86], [-9.294, 8.007, 13.935], [-0.811, 7.995, 14.017], [-1.206, 3.854, 14.051], [-4.037, 11.873, 14.044], [-3.499, 9.78, 14.05], [-0.684, 1.782, 14.037], [2.152, 6.348, 14.249], [-6.317, 6.314, 14.293], [-9.914, 10.01, 14.236], [-1.42, 10.009, 14.292], [4.242, 6.023, 14.282], [-4.252, 5.996, 14.338], [-5.015, 13.68, 14.327], [-2.161, 5.668, 14.424], [-7.826, 10.253, 14.498], [0.666, 10.251, 14.605], [-7.288, 8.15, 14.496], [1.2, 8.157, 14.554], [0.834, 4.0, 14.634], [-2.017, 12.015, 14.726], [-1.641, 7.112, 15.86], [-4.473, 15.145, 15.741], [-7.655, 12.78, 15.877], [-4.855, 4.735, 16.032], [-4.824, 11.288, 15.85], [-2.019, 3.262, 15.879], [4.722, 7.255, 15.906], [-3.777, 7.224, 15.981], [-4.083, 9.277, 16.037], [-1.205, 1.259, 16.037], [1.656, 5.293, 16.09], [-6.888, 5.307, 16.183], [-6.093, 8.881, 16.08], [2.396, 8.869, 16.18], [-10.413, 9.189, 16.087], [-1.917, 9.164, 16.162], [0.405, 7.0, 16.257], [-8.104, 7.024, 16.165], [-6.878, 10.91, 16.24], [1.628, 10.85, 16.393], [0.671, 4.121, 17.399], [-2.006, 12.061, 17.698], [-6.792, 13.883, 17.504], [-4.069, 5.866, 17.583], [-1.999, 6.045, 17.651], [-4.707, 13.96, 17.328], [-8.124, 9.937, 17.447], [0.434, 9.861, 17.838], [-1.349, 4.043, 17.673], [-4.214, 12.056, 17.676], [-7.226, 8.113, 17.617], [1.416, 7.96, 17.742], [2.531, 6.216, 17.872], [-6.105, 6.417, 17.876], [-3.813, 10.014, 17.972], [-0.803, 1.933, 17.972], [1.258, 2.237, 17.768], [-1.63, 10.098, 17.887], [-6.288, 11.955, 18.025], [-3.35, 3.806, 18.123], [1.198, 15.739, 20.146], [-1.673, 11.916, 20.025], [-4.146, 10.383, 20.041], [-1.059, 17.387, 20.153], [-1.326, 14.577, 20.016], [-3.882, 13.55, 20.108], [-6.448, 12.115, 20.054], [-3.287, 18.995, 20.172], [-3.679, 16.202, 20.097], [-6.166, 15.045, 20.126], [-8.746, 13.82, 20.0], [-5.524, 20.639, 20.096], [-6.029, 17.759, 20.033], [-8.446, 16.591, 20.141], [-11.056, 15.337, 20.163], [3.499, 14.195, 20.009], [-8.366, 19.396, 20.072], [0.557, 10.067, 20.031], [-1.908, 8.837, 20.192], [0.857, 13.024, 20.191], [2.757, 15.568, 22.279], [-0.106, 11.594, 22.216], [-2.59, 10.459, 22.216], [0.529, 17.264, 22.26], [0.231, 14.449, 22.278], [-2.334, 13.27, 22.229], [-4.839, 12.023, 22.179], [-1.697, 18.886, 22.282], [-2.03, 16.028, 22.227], [-4.6, 14.846, 22.296], [-7.118, 13.631, 22.187], [-3.964, 20.473, 22.242], [-4.34, 17.682, 22.224], [-6.833, 16.46, 22.275], [-9.38, 15.235, 22.246], [-6.294, 21.981, 22.259], [-6.604, 19.251, 22.19], [-9.138, 18.058, 22.237], [-0.296, 8.867, 22.268], [2.511, 12.848, 22.234], [-1.27, 7.505, 24.378], [1.563, 11.512, 24.378], [-0.987, 10.31, 24.378], [-3.536, 9.108, 24.378], [1.846, 14.316, 24.378], [-0.703, 13.114, 24.378], [-3.253, 11.912, 24.378], [-5.802, 10.71, 24.378], [-0.42, 15.918, 24.378], [-2.97, 14.716, 24.378], [-5.519, 13.515, 24.378], [-8.069, 12.313, 24.378], [-2.686, 17.521, 24.378], [-5.236, 16.319, 24.378], [-7.785, 15.117, 24.378], [-10.335, 13.915, 24.378], [-4.953, 19.123, 24.378], [-7.502, 17.921, 24.378], [-10.052, 16.72, 24.378], [-7.219, 20.726, 24.378], [1.185, 15.785, 26.592], [-1.648, 11.779, 26.592], [-4.197, 10.577, 26.592], [-1.081, 17.387, 26.592], [-1.364, 14.583, 26.592], [-3.914, 13.381, 26.592], [-6.464, 12.179, 26.592], [-3.347, 18.99, 26.592], [-3.631, 16.185, 26.592], [-6.18, 14.984, 26.592], [-8.73, 13.782, 26.592], [-5.614, 20.592, 26.592], [-5.897, 17.788, 26.592], [-8.446, 16.586, 26.592], [-10.996, 15.384, 26.592], [3.451, 14.182, 26.592], [-8.163, 19.39, 26.592], [0.618, 10.176, 26.592], [-1.931, 8.974, 26.592], [0.902, 12.98, 26.592]]}, "run_times": ["search of a film's placings with PET-MAD (240 atoms): 316 s on 16 vCPUs (AMD EPYC).", "r²SCAN+rVV10 relaxation of a slab (240 atoms): 797 s on 60 vCPUs (AMD EPYC).", "r²SCAN+rVV10 relaxation of a slab, 4 runs (80 to 160 atoms): 114 to 454 s each on 16 vCPUs (AMD EPYC).", "r²SCAN+rVV10 levels of a slab (240 atoms): 136 s on 60 vCPUs (AMD EPYC)."]}